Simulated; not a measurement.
{"formula": "CeBiBr6", "space_group": "C2/m", "property": "band gap", "method": {"name": "HSE06, without phonons or spin–orbit coupling", "program": "dft", "known_error": "We have no test on such magnets, and in our tests on 44 magnetic insulators of 3d metals HSE06 missed the measured gap by 0.7 eV on average."}, "notes": ["Whether the gap is direct is judged in the zone of the magnetic cell, which is twice as large as the crystal's primitive cell and folds its bands.", "Spin–orbit coupling, which is left out, splits a partly filled f shell, and may change this gap markedly.", "The remaining notes are on the crystal's structure and ground state.", "r²SCAN leaves the 4f electron of trivalent Ce at the Fermi level, which can make an insulator a metal. A partly filled 4f shell has several states in r²SCAN, and a calculation can end in one that is up to 0.1 eV per atom above the lowest.", "r²SCAN+rVV10 can choose the wrong magnetic order, or give one to a crystal that really has none."], "caution": "The crystal's structure or ground state is in some doubt; see the notes after the results.", "structure": {"cell": {"a": 7.131, "b": 11.716, "c": 7.125, "beta": 107.14}, "sites": [["Ce", "2a", 0, 0, 0], ["Bi", "2d", 0, 0.5, 0.5], ["Br", "4i", 0.2487, 0, 0.7456], ["Br", "8j", 0.2433, 0.3314, 0.7473]], "relaxed_in": "r²SCAN+rVV10", "starting_structure": "a calculated one from the Alexandria database"}, "values": {"band_gap_eV": 3.87, "gap_type": "indirect, but nearly direct", "least_direct_gap_eV": 3.88, "band_gap_with_spin_orbit_eV": null}, "ground_state": {"method": "r²SCAN+rVV10", "program": "dft", "energy_above_hull_meV_per_atom": 69, "band_gap_eV": 1.08, "band_gap_with_spin_orbit_eV": 0.86, "magnetic_order": "antiferromagnetic", "kind_of_order_is_decided_in_this_method": false}, "notes_on_the_results": {"notes": ["HSE06 with spin–orbit coupling isn't set up here for magnets. The change that the coupling makes in r²SCAN+rVV10 would leave a gap of 3.65 eV, but what it does to this partly filled shell there needn't hold in HSE06.", "The remaining notes are on the crystal's structure and ground state.", "The magnetic order is undecided, since the states that were compared may fill their orbitals differently."]}, "run_times": {"this_property": ["HSE06 single point with band energies (16 atoms, 18 k-points, bands at 6 k-points, spin-polarised): 4.9 min on 32 vCPUs (Intel Xeon)."]}}